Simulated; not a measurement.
{"formula": "ZnWO4", "space_group": "P2/c", "property": "barrier to an ion's migration", "of": {"ion": "O", "charge": -2, "mechanism": "vacancy", "path": "the easiest that leads in all three directions"}, "method": {"name": "r²SCAN in a supercell, on paths from nudged elastic bands in the learned potential PET-MAD", "program": "The DFT code, with UPET 0.3.1 and ASE 3.30 for the paths", "known_error": "For doubly charged ions in crystals without moments we have compared only four barriers with measurements, which plain r²SCAN missed by 0.1 to 0.3 eV, three of them too low."}, "notes": ["The barrier is the least energy, above the lowest form of one isolated vacancy, at which the hops that were found join into one network in three directions. The energy to make the vacancy, its binding to other defects, and zero-point motion are left out.", "The supercell has 48 atoms and repeats every 8.8 Å, with the crystal's lattice held. The vacancy is made by removing O²⁻, against a uniform background charge, so no polaron goes with it.", "The potential's own values come from structures that the learned potential PET-MAD relaxed and DFT didn't. The potential was trained on r²SCAN, and has no notion of charge.", "An element's sites are numbered in the order in which the structure lists them.", "Fixed settings of the search for hops, unless a run says otherwise: BFGS relaxes the defect's forms to 0.015 eV/Å or for 150 steps, whichever comes first. A band starts with 5 to 9 images between its ends, and has springs of 1 eV/Å² and the improved tangent. FIRE moves it to 0.3 eV/Å or for 25 steps, and then, with its top image climbing and looser limits for the others, to 0.04 eV/Å or for 80 steps. A band that passes a resting place is split there. A top image that hasn't settled is then moved on its own, by BFGS. A hop is given up if its ends relax to other places, if over 0.12 eV/Å is left on its top image, or if an atom jumps over 2.2 Å between images. In a larger cell BFGS relaxes each form and saddle to 0.01 eV/Å or for 110 steps, with a saddle kept from moving along its band. Any band still running 120 minutes into the search is stopped, and so is any relaxation at 180 minutes.", "Fixed settings of DFT's correction of a hop: it takes up to 10 quasi-Newton steps, which start from the potential's force constants and move no atom over 0.2 Å. They end once the next is predicted to change the energy by under 0.02 eV, or 0.06 after the last that is allowed, and that change is added. A saddle whose first forces reach 0.15 eV/Å (rms) is also tested by a step off it.", "The values leave out spin–orbit coupling.", "The remaining notes are on the crystal's structure and ground state.", "In a wide-gap oxide of Ti, V, Nb, Ta, Mo or W, the gap in r²SCAN is typically 0 to 15% below the measured edge of absorption, by our tests."], "caution": "Some of these results are doubtful; see the notes after them.", "structure": {"cell": {"a": 4.675, "b": 5.725, "c": 4.912, "beta": 90.57}, "sites": [["Zn", "2e", 0, 0.1797, 0.25], ["W", "2f", 0.5, 0.683, 0.25], ["O", "4g", 0.2438, 0.124, 0.5969], ["O", "4g", 0.2832, 0.394, 0.0635]], "relaxed_in": "r²SCAN", "starting_structure": "a measured one from the Crystallography Open Database"}, "values": {"barrier_in_all_three_directions_eV": 2.61, "hops_calculated_in_DFT": [{"between": "O1 and O1", "length_Å": 2.95, "saddle_above_the_lowest_form_eV": 2.08}, {"between": "O1 and O1", "length_Å": 2.84, "direction": "along ⟨012⟩", "saddle_above_the_lowest_form_eV": 2.26}, {"between": "O2 and O1", "length_Å": 2.98, "saddle_above_the_lowest_form_eV": 2.36}, {"between": "O1 and O1", "length_Å": 2.74, "direction": "in the ac plane", "saddle_above_the_lowest_form_eV": 2.61}, {"between": "O2 and O2", "length_Å": 2.97, "saddle_above_the_lowest_form_eV": 2.67}, {"between": "O2 and O1", "length_Å": 3.01, "saddle_above_the_lowest_form_eV": 2.7}, {"between": "O1 and O1", "length_Å": 2.84, "saddle_above_the_lowest_form_eV": 4.15}], "energy_above_the_lowest_form_eV": {"O2": 0.0, "O1": 0.19}, "neighbours_of_the_moving_ion": {"at_the_limiting_saddle": "1 Zn at 2.16 Å and 2 W at 2.22 to 2.25 Å", "nearest_other_atom_there": "O at 2.53 Å", "nearest_Zn_there_had_they_not_moved": "2.09 Å", "nearest_Zn_when_it_is_on_its_lattice_site": "2 at 2.07 to 2.21 Å"}, "by_the_learned_potential_alone": {"barrier_in_all_three_directions_without_size_correction_eV": 2.33, "energies_along_the_limiting_hop_without_size_correction_eV": [0.12, 0.6, 1.65, 2.33, 1.69, 0.63, 0.12], "limiting_hop_bows_by_Å": 0.3}}, "ground_state": {"method": "r²SCAN", "program": "dft", "energy_above_hull_meV_per_atom": 0, "magnetic_order": "none"}, "notes_on_the_results": {"notes": ["As the potential relaxes it in this supercell, without DFT, the vacancy is lowest at O2. It is 0.12 eV higher at O1.", "The path also needs 2 other kinds of hop, with lower saddles, which this calculation left to the potential.", "The barrier isn't corrected for the strain between the defect and its periodic copies, which is often worth 0.1 eV. The potential's correction, from a cell of 288 atoms (15.1 Å), wasn't applied, since its energies, on structures that it relaxed and DFT didn't, shift there against each other by up to 1.30 eV, which is more than strain would explain, so the cell's size may matter more than usual. By a sum over point charges, the charge's interaction with its copies makes the barrier too high by about 0.8 eV divided by the static permittivity, which wasn't calculated.", "On the potential's vacancy and saddle, r²SCAN found forces of 0.46 eV/Å (rms). Relaxing them in r²SCAN moved atoms by up to 0.17 Å. That took 2 steps for the vacancy and 2 steps for the saddle.", "The easiest path, which crosses the crystal along c, takes 0.96 eV, by a calculation that rests partly on structures which only the potential relaxed.", "In the supercell the potential has 0.93 eV for the saddle that limits its own easiest path, and on the same structures, with no atom moved, a second potential, PET-OMat, has 0.44 eV.", "The search follows a limited number of forms and hops, and can miss a lower path. Of 22 candidate hops, 16 were followed to a saddle.", "The remaining notes are on the crystal's structure and ground state.", "Learned potentials relaxed some other structures of this formula and put them higher, and DFT didn't calculate them, so one may still be lower."]}, "run_times": {"this_property": ["The learned potential PET-MAD, relaxations and nudged elastic bands for a vacancy's hops (47 atoms, at least 16 paths, minima and saddles relaxed again with 287 atoms): 11 min on 16 vCPUs (AMD EPYC).", "The learned potential PET-MAD, finite-difference Hessian to precondition DFT's steps, 9 runs (47 atoms): 27 to 48 s each on 4 vCPUs, summing to 5.5 min.", "r²SCAN single point, 39 runs (47 atoms, 1 k-point, charged cell): 12 to 44 s each on 4 vCPUs, summing to 18 min.", "Together these used 4.5 vCPU-hours."]}}